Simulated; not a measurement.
{"material": "Fm-3m CoSi₂(111) on I4₁/amd WB(001)", "family": "joints between two conductors", "design": {"substrate": "WB", "film": "CoSi2", "fit": 1}, "method": "One abrupt interface between two stoichiometric slabs in vacuum, at 0 K, with the film strained to the substrate. Indices are on the axes of each space group's standard setting. Each crystal was relaxed beforehand in r²SCAN+rVV10 in VASP. The learned potential PET-MAD ranked its faces and endings, and with D3 chose the arrangement, and but for magnetic metals and some other magnets set the film's thinning and inner displacements and each slab's far face, which DFT holds as they are. r²SCAN+rVV10 in our DFT code (PAW, 480 eV, dipole correction) relaxed up to 6 Å on each side of the interface, and the same atoms of each slab alone, for up to three pairs of endings. The values are those of the pair with the highest work of separation less the cost of its two cuts, which is the potential's less what the bare slabs gain in DFT.", "check_against_measurements": {"summary": "The works were compared with published values for 30 pairs. The 6 pairs of solid elements, whose values rest on estimated surface energies, were 0.27 J/m² off (root mean square), but the 24 of a metal on a carbide, nitride or boride, mostly measured as liquid drops and then raised by 28% (the median by which the solid metals' calculated surface energies exceed their liquids' measured surface tensions), were 1.3 J/m² too high on average, and their differences hardly beat predicting none (1.15 against 1.26 J/m²). The work functions of 41 faces, nearly all of elements, were 0.31 eV off, and 0.11 eV too low on average. Works between other compounds, and the distance, are unchecked. About a fifth of the library was added after this comparison: most of its magnets, ordered alloys and semimetals, every crystal of over 24 atoms, and those with Pr, Nd or a noble gas.", "properties": {"work of separation": {"bar": "missed, with an error in a change of 1.18 J/m², against a bar of 0.45 and 1.44 for predicting no change", "least_change_taken_as_resolved": "1.45 J/m²"}, "contact potential": {"bar": "missed, with an error in a change of 0.41 eV, against a bar of 0.30 and 0.82 for predicting no change", "least_change_taken_as_resolved": "0.45 eV"}}}, "warnings": ["Nothing tests how far the two crystals would react in time, or whether this interface could be grown. Other faces, endings or oxygen contents can give very different values."], "substrate": {"formula": "WB", "space_group": "I4_1/amd", "lattice_lengths_A": [3.123, 3.123, 16.836], "face": "(001)", "cells_in_the_ending": 1, "outer_planes_before_relaxing": "B, W at 0.7 Å, W at 2.5 Å", "on_the_relaxed_bare_face": "each element's outermost atom lies at a depth of 0.0 Å for B and 0.5 Å for W", "bare_work_function_eV": 4.66}, "film": {"formula": "CoSi2", "space_group": "Fm-3m", "lattice_lengths_A": [5.308, 5.308, 5.308], "face": "(111)", "cells_in_the_ending": 1, "outer_planes_before_relaxing": "Si, Co at 0.8 Å, Si at 1.5 Å", "on_the_relaxed_bare_face": "each element's outermost atom lies at a depth of 0.0 Å for Si and 0.7 Å for Co", "note": "The lattice lengths are the unstrained crystal's, and the bare levels the strained film's.", "bare_work_function_eV": 5.19}, "fit": "5 cells of CoSi₂(111) on 6 of WB(001), with [1-21] along [010], in 58.5 Å² and 132 atoms; the film is strained by −0.1% and −3.9% in the plane and +1.9% along its normal", "values": {"work_of_separation_J_per_m2": 3.55, "shortest_distance_across_A": 2.0, "contact_potential_eV": 0.53}, "standard_errors": {}, "definitions": {"work_of_separation_J_per_m2": "The energy to part the interface into two relaxed slabs, with the film still strained.", "shortest_distance_across_A": "The shortest distance between an atom of the substrate and one of the film.", "contact_potential_eV": "The film's work function less the substrate's, on the bare faces that join."}, "search": ["the learned potential PET-MAD, with D3's dispersion, relaxed 32 placings, and has a work of separation of 3.51 J/m² for this one", "WB ends, before relaxing and in one cell of its face, in B, W at 0.7 Å, W at 2.5 Å", "CoSi₂ ends, before relaxing and in one cell of its face, in Si, Co at 0.8 Å, Si at 1.5 Å"], "other_endings": [], "bonding": "shortest distance across 2.00 Å (Si–B, the film's atom first); contacts within 1.17 times their covalent radii and 0.7 Å of both atoms' shortest: Si–B 10.3 per nm² at 2.00–2.23 Å, Co–B 6.8 per nm² at 2.29–2.34 Å, Si–W 10.3 per nm² at 2.52–2.69 Å, Co–W 12.0 per nm² at 2.69–2.97 Å", "structure": {"cell_A": [[-6.247, 0.0, 0.0], [-3.123, -9.37, 0.0], [0.0, 0.0, 38.4]], "symbols": "B W W B B W W B B W W B B W W B B W W B B W W B B W W B B W W B B W W B B W W B B W W B B W W B B W W B B W W B B W W B B W W B B W W B B W W B Si Co Si Si Co Si Si Co Si Si Co Si Si Co Si Si Co Si Si Co Si Si Co Si Si Co Si Si Co Si Si Co Si Si Co Si Si Co Si Si Co Si Si Co Si Si Co Si Si Co Si Si Co Si Si Co Si Si Co Si", "substrate_atoms": 72, "positions_from_the_learned_potential_A": [[-4.69, -3.12, 7.41], [-6.25, -4.69, 7.89], [-4.69, -3.13, 9.71], [-3.13, -4.69, 10.34], [-4.69, -4.69, 11.43], [-6.25, -6.25, 12.13], [-4.68, -4.7, 13.89], [-3.12, -3.12, 14.57], [-3.12, -4.69, 15.64], [-4.65, -6.26, 16.34], [-3.13, -4.69, 18.24], [-4.79, -6.22, 18.64], [-4.69, -0.0, 7.41], [-6.25, -1.56, 7.89], [-4.69, -0.0, 9.71], [-3.13, -1.56, 10.34], [-4.69, -1.56, 11.43], [-6.25, -3.12, 12.13], [-4.69, -1.55, 13.9], [-6.25, -9.36, 14.63], [-3.12, -1.54, 15.64], [-4.68, -3.12, 16.28], [-3.15, -1.59, 18.07], [-4.7, -3.16, 18.54], [-1.56, -3.12, 7.41], [-3.12, -4.69, 7.89], [-1.56, -3.13, 9.71], [-6.25, -4.69, 10.34], [-1.56, -4.69, 11.43], [-3.13, -6.25, 12.13], [-7.81, -4.7, 13.9], [-6.25, -3.13, 14.57], [-6.25, -4.71, 15.64], [-7.84, -6.26, 16.36], [-6.28, -4.66, 18.07], [-7.75, -6.22, 18.75], [-1.56, -0.0, 7.41], [-3.12, -1.56, 7.89], [-1.56, -0.0, 9.71], [-6.25, -1.56, 10.34], [-1.56, -1.56, 11.43], [-3.13, -3.12, 12.13], [-1.56, -1.55, 13.89], [-3.12, -9.37, 14.59], [-6.25, -1.56, 15.64], [-1.56, -3.13, 16.28], [-6.25, -1.57, 18.24], [-1.58, -3.1, 18.54], [-4.69, -6.25, 7.41], [-6.25, -7.81, 7.89], [-4.69, -6.25, 9.71], [-3.13, -7.81, 10.34], [-4.69, -7.81, 11.43], [-3.13, -0.0, 12.13], [-4.69, -7.81, 13.9], [-3.12, -6.25, 14.59], [-3.12, -7.81, 15.65], [-4.65, -9.36, 16.34], [-3.12, -7.81, 18.35], [-1.66, -0.03, 18.64], [-7.81, -6.25, 7.41], [-3.12, -7.81, 7.89], [-7.81, -6.25, 9.71], [-6.25, -7.81, 10.34], [-7.81, -7.81, 11.43], [-0.0, -0.0, 12.13], [-7.81, -7.81, 13.91], [-6.25, -6.26, 14.63], [-6.25, -7.81, 15.67], [-7.84, -9.36, 16.36], [-6.24, -7.81, 18.13], [-4.63, -0.04, 18.75], [-5.27, -7.81, 30.99], [-3.16, -7.82, 30.34], [-1.06, -0.32, 29.51], [-3.17, -7.81, 28.03], [-1.06, -0.32, 27.21], [-5.19, -7.81, 26.39], [-1.03, -0.3, 24.91], [-5.23, -7.81, 24.02], [-3.06, -7.81, 23.45], [-5.32, -7.81, 21.73], [-3.15, -7.81, 21.27], [-0.86, -0.29, 20.44], [-5.27, -0.32, 30.99], [-3.16, -0.32, 30.34], [-4.18, -2.19, 29.51], [-3.17, -0.32, 28.03], [-4.18, -2.19, 27.21], [-5.19, -0.32, 26.39], [-4.19, -2.24, 24.93], [-5.13, -0.34, 24.11], [-3.07, -0.3, 23.29], [-5.11, -0.33, 21.86], [-3.13, -0.23, 20.45], [-4.17, -2.23, 20.33], [-5.27, -4.07, 30.99], [-3.16, -4.07, 30.34], [-4.18, -5.94, 29.51], [-3.17, -4.06, 28.03], [-4.18, -5.94, 27.21], [-5.19, -4.07, 26.39], [-4.16, -5.95, 24.91], [-5.22, -4.12, 24.08], [-3.09, -4.05, 23.36], [-5.24, -4.12, 21.8], [-3.1, -4.07, 21.13], [-3.98, -5.96, 20.43], [-2.15, -2.19, 30.99], [-6.29, -2.2, 30.34], [-7.3, -4.07, 29.51], [-6.29, -2.19, 28.03], [-7.3, -4.07, 27.21], [-2.06, -2.19, 26.39], [-7.31, -4.02, 24.93], [-2.09, -2.13, 24.08], [-6.21, -2.2, 23.36], [-2.12, -2.13, 21.79], [-6.23, -2.18, 21.13], [-7.29, -4.02, 20.33], [-2.15, -5.94, 30.99], [-6.29, -5.94, 30.34], [-7.3, -7.82, 29.51], [-6.29, -5.94, 28.03], [-7.3, -7.81, 27.21], [-2.06, -5.94, 26.39], [-7.29, -7.81, 24.95], [-2.01, -5.91, 24.11], [-6.2, -5.96, 23.29], [-1.99, -5.92, 21.85], [-6.25, -6.03, 20.45], [-7.55, -7.81, 20.27]], "relaxed_positions_A": [[-4.69, -3.12, 7.41], [-6.25, -4.69, 7.89], [-4.69, -3.13, 9.71], [-3.13, -4.69, 10.34], [-4.69, -4.69, 11.43], [-6.25, -6.25, 12.13], [-4.69, -4.7, 13.89], [-3.12, -3.13, 14.57], [-3.12, -4.68, 15.65], [-4.66, -6.25, 16.34], [-3.15, -4.68, 18.26], [-4.78, -6.23, 18.65], [-4.69, -0.0, 7.41], [-6.25, -1.56, 7.89], [-4.69, -0.0, 9.71], [-3.13, -1.56, 10.34], [-4.69, -1.56, 11.43], [-6.25, -3.12, 12.13], [-4.68, -1.55, 13.9], [-6.25, -9.37, 14.62], [-3.13, -1.55, 15.64], [-4.68, -3.12, 16.29], [-3.16, -1.57, 18.09], [-4.72, -3.14, 18.53], [-1.56, -3.12, 7.41], [-3.12, -4.69, 7.89], [-1.56, -3.13, 9.71], [-6.25, -4.69, 10.34], [-1.56, -4.69, 11.43], [-3.13, -6.25, 12.13], [-7.81, -4.7, 13.9], [-6.25, -3.12, 14.57], [-6.25, -4.71, 15.64], [-7.83, -6.27, 16.34], [-6.28, -4.67, 18.09], [-7.77, -6.23, 18.74], [-1.56, -0.0, 7.41], [-3.12, -1.56, 7.89], [-1.56, -0.0, 9.71], [-6.25, -1.56, 10.34], [-1.56, -1.56, 11.43], [-3.13, -3.12, 12.13], [-1.57, -1.55, 13.89], [-3.12, -9.37, 14.6], [-6.25, -1.57, 15.65], [-1.56, -3.13, 16.29], [-6.27, -1.57, 18.25], [-1.59, -3.11, 18.53], [-4.69, -6.25, 7.41], [-6.25, -7.81, 7.89], [-4.69, -6.25, 9.71], [-3.13, -7.81, 10.34], [-4.69, -7.81, 11.43], [-3.13, -0.0, 12.13], [-4.69, -7.81, 13.9], [-3.12, -6.25, 14.6], [-3.13, -7.81, 15.65], [-4.66, -9.37, 16.34], [-3.12, -7.81, 18.33], [-1.66, -0.02, 18.65], [-7.81, -6.25, 7.41], [-3.12, -7.81, 7.89], [-7.81, -6.25, 9.71], [-6.25, -7.81, 10.34], [-7.81, -7.81, 11.43], [-0.0, -0.0, 12.13], [-7.8, -7.81, 13.91], [-6.25, -6.25, 14.62], [-6.24, -7.81, 15.66], [-7.84, -9.36, 16.34], [-6.24, -7.81, 18.13], [-4.65, -0.02, 18.74], [-5.28, -7.81, 31.09], [-3.18, -7.81, 30.43], [-1.07, -0.31, 29.6], [-3.18, -7.8, 28.12], [-1.07, -0.31, 27.3], [-5.2, -7.8, 26.49], [-1.04, -0.29, 25.0], [-5.24, -7.8, 24.08], [-3.08, -7.8, 23.48], [-5.32, -7.81, 21.78], [-3.15, -7.81, 21.28], [-0.88, -0.3, 20.47], [-5.28, -0.31, 31.09], [-3.18, -0.31, 30.43], [-4.19, -2.19, 29.6], [-3.18, -0.31, 28.12], [-4.19, -2.18, 27.3], [-5.2, -0.31, 26.49], [-4.19, -2.22, 25.02], [-5.16, -0.31, 24.18], [-3.08, -0.31, 23.38], [-5.09, -0.32, 21.91], [-3.14, -0.25, 20.44], [-4.16, -2.29, 20.36], [-5.28, -4.06, 31.09], [-3.18, -4.06, 30.43], [-4.19, -5.93, 29.6], [-3.18, -4.06, 28.12], [-4.19, -5.93, 27.3], [-5.2, -4.06, 26.49], [-4.17, -5.95, 25.0], [-5.21, -4.09, 24.14], [-3.08, -4.06, 23.41], [-5.24, -4.12, 21.84], [-3.08, -4.1, 21.17], [-4.0, -5.95, 20.47], [-2.16, -2.18, 31.09], [-6.3, -2.19, 30.43], [-7.32, -4.06, 29.6], [-6.3, -2.18, 28.12], [-7.32, -4.06, 27.3], [-2.08, -2.18, 26.49], [-7.31, -4.03, 25.02], [-2.09, -2.15, 24.14], [-6.2, -2.18, 23.41], [-2.11, -2.13, 21.85], [-6.21, -2.15, 21.16], [-7.28, -3.96, 20.36], [-2.16, -5.93, 31.09], [-6.3, -5.94, 30.43], [-7.32, -7.81, 29.6], [-6.3, -5.93, 28.12], [-7.32, -7.8, 27.3], [-2.08, -5.93, 26.49], [-7.3, -7.81, 25.05], [-2.03, -5.93, 24.18], [-6.2, -5.93, 23.37], [-1.97, -5.93, 21.91], [-6.26, -6.0, 20.44], [-7.54, -7.81, 20.29]], "largest_force_eV_per_A": 0.026}, "run_times": ["structure search with the learned potential PET-MAD and D3 (132 atoms): 221 s on 16 vCPUs (AMD EPYC).", "r²SCAN+rVV10 relaxation of a slab in our DFT code, 3 runs (60 to 132 atoms): 84 to 443 s each on 16 vCPUs (AMD EPYC).", "r²SCAN+rVV10 single point of a slab in our DFT code, 3 runs (60 to 132 atoms): 45 to 309 s each on 16 vCPUs (AMD EPYC, Intel Xeon)."]}